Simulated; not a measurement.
{"formula": "BaAl4O7", "space_group": "Pmn2_1", "property": "point defect", "of": {"defect": "N on O's site", "site": ["O", "4b", 0.2232, 0.8641, 0.3259]}, "method": {"name": "r²SCAN supercell at one k-point, searched from several starting structures in PBEsol, relaxed in VASP, given its energies by single points in our DFT code, corrected for its size, and set against HSE06's band edges", "program": "VASP 6.6.1 for the supercells' structures, with our DFT code for their energies, our DFT code for the band edges and the permittivity, and pydefect 0.10.1 for the correction", "known_error": "Twenty-four acceptors' levels were 0.26 eV from measured ones on average, and mostly too deep; formation energies were 0.5 eV off for Schottky and Frenkel pairs, nearly all in halides, and a like calculation of neutral oxygen vacancies was 0.8 eV off. All those tests but the oxygen vacancies' had VASP's energies for the supercells, and not our DFT code's. The cells weren't relaxed again in our DFT code, which would usually change the energies only slightly. A capture's relaxation and emission peak are more sensitive to that."}, "notes": ["The remaining notes are on the crystal's structure and ground state.", "The gap in r²SCAN is typically 20 to 30% too narrow, by our tests."], "caution": "Some of these results are doubtful; see the notes after them.", "values": {"host_band_gap_eV": 6.06, "stable_charges": null, "transition_levels": [{"charges": "+3/+2", "above_valence_band_eV": null, "below_conduction_band_eV": null}, {"charges": "+2/+1", "above_valence_band_eV": null, "below_conduction_band_eV": null}, {"charges": "+1/0", "above_valence_band_eV": null, "below_conduction_band_eV": null}, {"charges": "0/-1", "above_valence_band_eV": 2.49, "below_conduction_band_eV": 3.56}], "formation_energy_with_fermi_level_at_valence_band_top_eV": {"+3": null, "+2": -0.48, "+1": null, "0": 2.38, "-1": 4.88}, "formation_energy_with_fermi_level_in_mid_gap_eV": 1.85, "growth_for_these_energies": {"favours_the_defect": "most", "chemical_potentials_from_elements_at_0_K_eV": {"N": -1.03, "O": -4.05}, "in_equilibrium_with": ["the phases into which the crystal would decompose, in its place", "N₂ gas at 1000 K and 1 bar", "solid Ba₂Al₆O₁₁ (structure by analogy)", "solid Ba₇Al₆₄O₁₀₃ from the Materials Project", "solid AlN from the Materials Project"]}, "unpaired_electrons": {"+3": null, "+2": 1, "+1": 0, "0": 1, "-1": 0}, "capture_of_a_carrier": {"charge_before": 0, "captures": "electron", "zero_phonon_line_eV": 3.56, "relaxation_energy_eV": 1.56, "mean_phonon_energy_meV": 70, "huang_rhys_factor": null, "classical_barrier_to_nonradiative_capture_eV": null, "emission_peak_if_radiative_eV": 2.0, "emission_width_at_300_K_eV": 0.83}}, "structure": {"cell": {"a": 12.823, "b": 5.151, "c": 4.902}, "sites": [["Ba", "2a", 0, 0.1774, 0], ["Al", "4b", 0.1188, 0.6794, 0.4802], ["Al", "4b", 0.2495, 0.1781, 0.4708], ["O", "2a", 0, 0.7966, 0.3668], ["O", "4b", 0.1324, 0.735, 0.8288], ["O", "4b", 0.1365, 0.3515, 0.4076], ["O", "4b", 0.2232, 0.8641, 0.3259]], "relaxed_in": "r²SCAN", "starting_structure": "a calculated one from the Alexandria database"}, "ground_state": {"method": "r²SCAN", "program": "our DFT code", "energy_above_hull_meV_per_atom": 38, "magnetic_order": "none"}, "notes_on_the_results": {"notes": ["Charges from +3 to −1 were calculated, in a supercell of 96 atoms whose images lie 10.3 Å apart. There, at one mean-value k-point, away from Γ, VASP relaxed 18 defect structures with PBEsol, and then, with r²SCAN, the best at each charge that the defect held. A relaxation stops, often at its first step in the second functional, once it is predicted to gain under 4 meV more in the first or 8 meV in the second, and that gain is counted. One that runs out of steps may have up to 50 meV left. The size correction (after Kumagai and Oba) uses a static permittivity of 9.0 to 12.8 by axis. Of three sites it is on the one that is lowest at a charge of −1, by 0.71 and 0.82 eV in PBEsol. Its other charges were started only there, and on another site its levels may differ. Of the four sites that O has, only three were calculated.", "Aligned by the mean electrostatic potential, HSE06's valence-band top lies 0.82 eV below r²SCAN's, and its conduction-band bottom 0.17 eV above r²SCAN's, whose gap is 5.07 eV with the supercell's settings. Unless it is said below, a deep level stays put while those edges move, so its depth changes by that edge's shift.", "The formation energies and levels are from single points in our DFT code with r²SCAN, at the same k-point, on the structures that VASP relaxed: the perfect cell's and the defect's at charges of +3, +2, +1, 0 and −1. The elements' energies are our DFT code's too, as the chemical potentials are. The structures, the spins, the orbitals that decide which states count and the relaxation that follows a capture are VASP's. So are r²SCAN's own gap and band edges above, and the energy by which the perfect crystal traps a carrier, which therefore compares only roughly with the energies here.", "At a charge of −1, it has 3 Al at 1.81 Å, where O had 3 Al at 1.80 Å. At a charge of 0, with one unpaired electron and 78% of the atoms' spin on one N, it has 3 Al at 1.87 Å, where O had 3 Al at 1.80 Å. At a charge of +2, with one unpaired electron and 92% of the atoms' spin on one N and one O, it has 1 O at 1.36 Å and 2 Al at 1.84 to 1.90 Å, where O had 3 Al at 1.80 Å (of which 1 Al is now 2.60 Å away), and lies 0.3 Å off the site, and one O atom has moved 1.5 Å towards the defect's site. At a charge of +3, it has 1 O at 1.25 Å and 2 Al at 1.92 to 2.00 Å, where O had 3 Al at 1.80 Å (of which 1 Al is now 2.78 Å away), and lies 0.4 Å off the site, and one O atom has moved 1.6 Å towards the defect's site.", "At a charge of +1 it or the atoms near it can rearrange, but the best such structure that was found misses being stable by 0.72 eV where it comes nearest: it has 1 O at 1.57 Å and 3 Al at 1.82 to 1.92 Å, where O had 3 Al at 1.80 Å, and lies 0.4 Å off the site, and one O atom has moved 1.2 Å towards the defect's site.", "These energies put the crystal 38 meV per atom above its competing phases of other formulas, so it is taken as level with them, which narrows the chemical potentials' range or fixes them.", "At a charge of 0 the defect can capture an electron from the conduction-band bottom, which frees 3.56 eV. The atoms then move, by 4.7 amu^½ Å in mass-weighted distance, and give 1.56 eV to phonons, so the emission peaks at 2.00 eV. Of that relaxation, 0.50 eV is the correction for the cell's size, mostly for the ions' polarisation beyond it. The motion and its forces are only those within the cell. By the forces that set off that motion, the phonons' mean energy is 70 meV. That makes the band 0.78 eV wide at half its height in the cold, and 0.83 eV at 300 K. The classical barrier to capture and the Huang–Rhys factor are too sensitive to the small forces that were left on the initial structure to be given. Any error in HSE06's gap passes into these energies. Stiff modes rule the phonons' mean energy, so a Huang–Rhys factor made from it would be a lower bound. In our tests in GaN, this method's emission peaks were 0.15 to 0.9 eV too low.", "The closed shell at a charge of +1 came out unstable beside a stable open one, from whose structure it wasn't started. So a lower form or spin of it may have been missed, and its energy and levels aren't settled.", "These numbers aren't settled, and are only for information. With the Fermi level at the valence-band top, the formation energy came out at 1.66 eV at a charge of +1. Counted from the valence-band top, the runs put the level (+2/0) at 1.43 eV.", "N₂ and O₂ are taken as no richer than at 1000 K and 1 bar, and all else is at 0 K. With the Fermi level near enough to the valence-band top, or less than 1.18 eV below the conduction-band bottom, its energy is below zero, so it would form until it had pushed the Fermi level back.", "By this method, the last hole at a charge of +3 is bound hardly more deeply, if at all, than one that traps itself in the perfect crystal, which gains 1.15 eV with its self-interaction avoided. So it may belong or pass to the host, and that charge may not be stable. No charge more positive than +3 was calculated, though it may reach one, so a level may be missing, and the formation energy too high. Only the nearest neighbours are listed, so longer bonds may be left out. HSE06 often makes so wide a gap too narrow, by a few tenths of an eV or, in the widest, by over 2 eV, so levels may lie further from one edge or both than is given, and one just inside the true gap may be missed. The edges' error also passes into the formation energies of charged states, and of those with a shallow or localised carrier.", "With two or more holes, this defect may have a lower structure than the search found, since the atoms around it can then bond or move in more ways than were tried. So the values that this is likeliest to change aren't given, and the others are for the structures that were found.", "The remaining notes are on the crystal's structure and ground state.", "Another structure of this formula, one built by analogy with a form of SrAl₄O₇, in space group C2/c, lies 21 meV per atom below the crystal."]}, "run_times": {"this_property": ["Our DFT code, r²SCAN single point (24 atoms, 32 k-points): 23 s on 4 vCPUs (AMD EPYC).", "Our DFT code, HSE06 single point (24 atoms, 18 k-points): 61 s on 16 vCPUs (AMD EPYC).", "Our DFT code, r²SCAN single point with band energies (24 atoms, 64 k-points, bands at 4 k-points): 34 s on 4 vCPUs (AMD EPYC).", "Our DFT code, r²SCAN DFPT Γ-point phonons, permittivity and Born charges with their ground state (24 atoms, 32 k-points, further k-points of its own for the field's response): 64 s on 16 vCPUs (AMD EPYC).", "pydefect, finite-size charge corrections, 21 runs: 2 to 4 s each on 4 vCPUs, summing to 51 s.", "Our DFT code, r²SCAN single point, 6 runs (96 atoms, 1 k-point): from 36 s to 2.0 min (spin-polarised, charged cell) on 4 vCPUs (Intel Xeon), summing to 6.8 min.", "Its runs, timed or not, include those on the perfect crystal, and any on an element, but not those behind its hull of competing phases."]}}